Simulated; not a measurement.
{"formula": "Cu2Ru3O8", "space_group": "C2/m", "property": "phonon spectrum", "method": {"name": "harmonic phonons by finite displacements in r²SCAN", "program": "The DFT code for the forces and phonopy 4.13 for the interpolation, with our own scripts for the force constants and sums", "known_error": "In our tests on crystals that r²SCAN makes magnetic metals, the highest optical frequency at Γ, without any longitudinal shift, was typically 4% from the measured one and at worst 19% (12 crystals), but it gave a stable ferromagnet (hcp Co) a large imaginary mode in two programs."}, "notes": ["The force constants are from frozen waves at 8 distinct wavevectors, on a superlattice that is at least 10 Å across.", "Its magnetic state has less symmetry than its space group, as has any distortion that comes with it, which can split modes, and where it makes two kinds of one named point, the softer is listed.", "The electrons are smeared by 0.15 eV, which weakens any anomaly that comes from the Fermi surface.", "The sums over the modes are given whether or not the crystal survives to each temperature, and leave out anharmonicity, thermal expansion, the electrons' part and the spins' part.", "The k-points can move a metal's low modes far: in our tests a denser mesh raised one by half in one metal, and made a large imaginary one real in another.", "The spectrum is that of this magnetic state, and weak moments that the real metal lacks could hide an instability.", "An instability that the Fermi surface causes between the calculated wavevectors could be missed, as could a weak one to a uniform strain.", "The Debye temperature is that of a Debye spectrum with the same mean frequency, and can lie far from the usual one, which rests on the sound waves.", "The dispersion's lines are in the reciprocal axes of the conventional cell, and run from Γ up to the wave that doubles the primitive cell. A point with * is interpolated, which is least sure for the lowest branches, and can make a real mode imaginary. The moments make some equivalent directions unlike. Each line is only one of those, and its indices don't say which.", "Wavevectors q are in the reciprocal axes of the conventional cell.", "The remaining notes are on the crystal's structure and ground state.", "r²SCAN binds monovalent Cu in oxides too weakly against divalent Cu and the metal, by about 0.1 eV for each Cu atom in our test against measurement. So it makes Cu₂O unstable against CuO and Cu, though the real one is stable.", "Without a U, r²SCAN can turn an insulating oxide or halide with moments into a metal.", "r²SCAN can give a metal moments that are too large, or that the real one lacks, and can choose the wrong order."], "caution": "Some of these results are doubtful; see the notes after them.", "structure": {"cell": {"a": 9.773, "b": 5.572, "c": 5.264, "beta": 101}, "sites": [["Cu", "4i", 0.2814, 0, 0.9325], ["Ru", "2a", 0, 0, 0], ["Ru", "4h", 0, 0.2812, 0.5], ["O", "4i", 0.0968, 0, 0.3697], ["O", "4i", 0.3734, 0, 0.6202], ["O", "8j", 0.1186, 0.2421, 0.857]], "relaxed_in": "r²SCAN", "starting_structure": "a calculated one from the Open Quantum Materials Database"}, "values": {"has_imaginary_modes": false, "highest_frequency_cm-1": 725, "optical_frequencies_at_gamma_cm-1": [128, 144, 146, 175, 176, 186, 202, 208, 216, 262, 270, 288, 288, 353, 354, 365, 398, 406, 417, 434, 441, 454, 470, 475, 492, 493, 504, 524, 529, 550, 557, 558, 567, 601, 709, 720], "frequencies_at_zone_boundary_cm-1": {"q = (1, 0, 0)": [63, 65, 118, 124, 137, 141, 158, 182, 188, 191, 193, 232, 256, 268, 281, 326, 348, 355, 357, 392, 406, 416, 421, 442, 443, 459, 476, 481, 488, 506, 516, 530, 552, 561, 571, 579, 593, 719, 721], "q = (1, 0, 1/2)": [77, 91, 114, 124, 142, 146, 163, 173, 177, 190, 199, 218, 239, 276, 292, 322, 329, 350, 356, 391, 406, 420, 421, 438, 439, 458, 484, 499, 513, 516, 529, 534, 542, 549, 579, 584, 591, 719, 725], "q = (0, 0, 1/2)": [90, 97, 100, 109, 149, 151, 167, 171, 192, 201, 207, 219, 234, 262, 277, 286, 353, 364, 368, 389, 405, 418, 422, 440, 440, 468, 478, 491, 507, 518, 520, 527, 531, 566, 572, 573, 596, 717, 717], "q = (1/2, 1/2, 0)": [94, 105, 108, 119, 129, 161, 173, 181, 195, 205, 215, 217, 234, 248, 297, 313, 316, 368, 374, 381, 392, 437, 438, 443, 444, 470, 481, 492, 494, 514, 516, 539, 548, 563, 568, 577, 588, 698, 719], "q = (1/2, 1/2, 1/2)": [100, 119, 132, 139, 147, 148, 173, 173, 188, 191, 215, 227, 238, 263, 268, 297, 336, 342, 376, 377, 385, 419, 436, 442, 450, 474, 493, 499, 510, 520, 523, 533, 553, 554, 566, 578, 579, 707, 716]}, "dispersion_cm-1": {"(ζ, 0, 0)": {"ζ = 0": [0, 0, 0, 128, 144, 146, 175, 176, 186, 202, 208, 216, 262, 270, 288, 288, 353, 354, 365, 398, 406, 417, 434, 441, 454, 470, 475, 492, 493, 504, 524, 529, 550, 557, 558, 567, 601, 709, 720], "ζ = 1/2*": [38, 44, 92, 122, 134, 146, 165, 180, 185, 197, 206, 226, 261, 272, 283, 300, 349, 355, 364, 394, 405, 415, 431, 442, 447, 463, 478, 486, 490, 508, 518, 528, 552, 559, 567, 571, 598, 713, 722], "ζ = 1": [63, 65, 118, 124, 137, 141, 158, 182, 188, 191, 193, 232, 256, 268, 281, 326, 348, 355, 357, 392, 406, 416, 421, 442, 443, 459, 476, 481, 488, 506, 516, 530, 552, 561, 571, 579, 593, 719, 721]}, "(0, ζ, 0)": {"ζ = 0": [0, 0, 0, 128, 144, 146, 175, 176, 186, 202, 208, 216, 262, 270, 288, 288, 353, 354, 365, 398, 406, 417, 434, 441, 454, 470, 475, 492, 493, 504, 524, 529, 550, 557, 558, 567, 601, 709, 720], "ζ = 1/2*": [83, 99, 114, 125, 130, 154, 169, 185, 198, 208, 210, 223, 230, 252, 293, 312, 321, 356, 377, 381, 396, 437, 439, 444, 446, 470, 483, 488, 501, 511, 519, 530, 554, 564, 569, 575, 588, 700, 718], "ζ = 1": [63, 65, 118, 124, 137, 141, 158, 182, 188, 191, 193, 232, 256, 268, 281, 326, 348, 355, 357, 392, 406, 416, 421, 442, 443, 459, 476, 481, 488, 506, 516, 530, 552, 561, 571, 579, 593, 719, 721]}, "(0, 0, ζ)": {"ζ = 0": [0, 0, 0, 128, 144, 146, 175, 176, 186, 202, 208, 216, 262, 270, 288, 288, 353, 354, 365, 398, 406, 417, 434, 441, 454, 470, 475, 492, 493, 504, 524, 529, 550, 557, 558, 567, 601, 709, 720], "ζ = 1/4*": [48, 51, 103, 122, 133, 147, 171, 177, 189, 191, 210, 222, 255, 271, 276, 286, 351, 358, 377, 386, 410, 418, 423, 441, 447, 472, 478, 487, 500, 506, 520, 535, 542, 563, 565, 567, 600, 712, 719], "ζ = 1/2": [90, 97, 100, 109, 149, 151, 167, 171, 192, 201, 207, 219, 234, 262, 277, 286, 353, 364, 368, 389, 405, 418, 422, 440, 440, 468, 478, 491, 507, 518, 520, 527, 531, 566, 572, 573, 596, 717, 717]}}, "density_of_states": {"bin_width_cm-1": 40, "percent_of_modes": [0, 2, 5, 8, 10, 6, 5, 4, 5, 6, 7, 8, 10, 9, 8, 0, 0, 4, 1]}, "mean_frequency_cm-1": 367, "mean_frequency_by_element_cm-1": {"Cu": 181, "Ru": 250, "O": 458}, "debye_temperature_of_the_mean_frequency_K": 704, "widest_gap_cm-1": 97, "branch_groups": [{"branches": 37, "range_cm-1": [0, 601], "kinetic_energy_percent": {"O": 60, "Ru": 24, "Cu": 16}}, {"branches": 2, "range_cm-1": [698, 725], "kinetic_energy_percent": {"O": 91}}], "zero_point_energy_meV_per_atom": 68.3, "vibrational_free_energy_meV_per_atom": {"50 K": 68, "100 K": 67, "200 K": 59, "298 K": 44, "600 K": -37, "1000 K": -200}, "vibrational_entropy_J_per_K_mol_atoms": {"50 K": 0.9, "100 K": 3.9, "200 K": 11.2, "298 K": 17.9, "600 K": 32.8, "1000 K": 44.9}, "isochoric_heat_capacity_J_per_K_mol_atoms": {"50 K": 2.2, "100 K": 6.8, "200 K": 14.6, "298 K": 18.9, "600 K": 23.1, "1000 K": 24.3}, "isochoric_specific_heat_at_298_K_J_per_g_K": 0.44, "mean_on_site_force_constant_N_per_m": {"Cu": 144, "Ru": 492, "O": 215}, "rms_displacement_along_one_axis_at_298_K_Å": {"Cu": 0.077, "Ru": 0.06, "O": 0.075}, "rms_displacement_along_one_axis_at_0_K_Å": {"Cu": 0.041, "Ru": 0.031, "O": 0.052}, "rms_displacement_by_axis_at_298_K_Å": {"Cu": {"a": 0.083, "b": 0.07, "c": 0.081}, "Ru": {"a": 0.069, "b": 0.054, "c": 0.055}, "O": {"a": 0.08, "b": 0.071, "c": 0.074}}}, "ground_state": {"method": "r²SCAN", "program": "dft", "energy_above_hull_meV_per_atom": 109, "magnetic_order": "antiferromagnetic"}, "notes_on_the_results": {"notes": ["The zone's boundary is listed only where a wave doubles the cell. The softest mode there has 73% of its kinetic energy on Ru and 25% on O, and moves the atoms mostly along b.", "It's calculated as a metal, without LO–TO splitting, so if the real crystal has a gap, the top of each band of modes may be too low.", "The forces are those of its calculated antiferromagnetic order at 0 K.", "The remaining notes are on the crystal's structure and ground state.", "In its magnetic order, a distortion strains the crystal by up to 1.4% and shifts atoms by up to 0.04 Å, which is averaged out in the structure that is given.", "The ground state leaves out spin–orbit coupling, which is strong on Ru, and can change or remove the moments, and with them the order and any gap."]}, "run_times": {"this_property": ["r²SCAN single point, 190 runs (spin-polarised): from 69 s (26 atoms, 192 k-points) to 5.6 min (52 atoms, 96 k-points) on 16 vCPUs (AMD EPYC), summing to 8.9 h.", "phonopy, phonon spectrum and thermal properties from given force constants (13 atoms): 2 s on 4 vCPUs (Intel Xeon).", "phonopy, phonon density of states from given force constants (13 atoms): 2 s on 4 vCPUs (Intel Xeon).", "phonopy, phonon dispersion from given force constants (13 atoms): 1 s on 4 vCPUs (Intel Xeon).", "Together these used 143 vCPU-hours."]}}